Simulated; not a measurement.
{"material": "amorphous SiO₂/largely crystalline HfO₂ with an oxide layer of 75% Th and 25% B", "family": "dipole layers between amorphous silica and largely crystalline hafnia", "design": {"dopant": "B", "codopant": "Th", "share": 75}, "added_cations_1e14_per_cm2": {"B": 1.81, "Th": 5.44}, "method": "Learned potentials made this structure. NEP89 quenched the two films, and PET-MAD relaxed them, and then, with every mass set to 25 u, melted the middle of the stack at 5000 K, held it at 3200 K for 4.5 ps, cooled it to 1400 K in 9 ps and then to 100 K, and relaxed it. r²SCAN at 500 eV (PAW, Γ point, dipole correction) then relaxed it for up to 12 steps, towards 0.12 eV/Å. Atoms tagged 0 stayed where the potentials put them, and those tagged 2 moved as one body. The undoped stacks' and crystalline oxides' values were calculated beforehand in the DFT code, with the same PAW files. A threshold shift is the vacuum step of a blank, which is the same stack with a layer of HfO₂, less this stack's.", "check_against_measurements": "This method missed its check: for six elements, differences between mean shifts were 0.32 V off, where 0.25 was allowed and predicting no change gives 0.44. That supports a large change's direction, and not its size. The other quantities are unchecked. No measured shift was compared for B. No measured shift was compared for Th.", "limits": "There is no silicon channel, gate metal or fixed charge, and the layer was put at the interface by hand. The potentials have no explicit long-range electrostatics. PET-MAD's energies favour large dipoles more than r²SCAN's do, so it probably exaggerates differences between layers. The slab's free faces can set its gap. The melt's height is fixed by an assumed volume for each oxide, which the added thickness mostly repeats.", "note": "This is one small glass. Its step scatters from glass to glass by 0.6 to 1.2 V, depending on the layer, so only the mean of many is a prediction. A state's shares are as the DFT code divides it among the atoms, and another division would give other shares.", "zero_of_the_shifts": "The blank only adds HfO₂ to HfO₂, which should shift nothing, yet its vacuum step lies 0.26 ± 0.05 V from that of the stack with no layer, for an unknown cause. So the zero of these shifts is unsure by about that much, and those from the blank were mostly more negative than the measured ones.", "threshold_shift_of_all_cells_V": {"mean": -0.376, "standard_error": 0.064, "cells": 128, "mean_from_the_stack_with_no_layer": -0.111}, "r2SCAN": {"vacuum_step_hafnia_less_silica_eV": -0.618, "slab_gap_eV": 3.624, "highest_filled_state_shares": {"Si": 0.0, "O": 0.96, "Hf": 0.04, "Th": 0.0, "B": 0.0}, "lowest_empty_state_shares": {"Si": 0.01, "O": 0.31, "Hf": 0.35, "Th": 0.34, "B": 0.0}, "threshold_shift_V": -0.801, "largest_force_left_eV_per_angstrom": 0.116, "dopants": {"B": {"effective_coordination_number": 3.42, "oxygen_bond_angstrom": 1.416, "share_of_its_oxygens_on_Si": 0.0, "share_of_its_oxygens_on_Hf": 0.86}, "Th": {"effective_coordination_number": 5.88, "oxygen_bond_angstrom": 2.374, "share_of_its_oxygens_on_Si": 0.55, "share_of_its_oxygens_on_Hf": 0.58}}, "Si_O_Si_bridges": 39, "oxygens_on_one_Si": 18, "O_O_bonds": 0}, "structure_from_the_learned_potentials": {"cell_angstrom": [10.5, 10.5, 29.0], "elements": "Si O O Si Si Si Si O O Si Si O Si O O O O O O Si O O Si O O O O Si O Si O Si O O O O O O Si O O O Si O Si O Si Si O Si O Si Si O O Si O O O O O O O Si O Si O O O O O O O O O Hf Hf Hf O O O Hf O Hf O Hf O Hf Hf Hf O O O Hf O O Hf Hf O O Hf Hf O O O Hf O O Hf O O Hf O O O O O Hf Hf O O Hf O O Hf O O Hf Hf O O O O O O O O O O O Hf O O O O O O Th B O O O O O B Th O Th O O O Th O Th O Th O", "tags": "00011000001101010111011001100101111101110100111110001101111001001010101012121222221222212211211211212121112211121121212211221222211121121121112211111111111111111111111", "positions_angstrom": [[0.76, 0.581, 5.724], [4.452, 4.374, 7.89], [8.65, 3.185, 6.613], [10.057, 3.103, 12.293], [10.396, 4.881, 10.125], [4.683, 7.5, 6.424], [5.706, 1.906, 5.817], [0.191, 9.733, 6.431], [2.17, 0.05, 5.072], [8.631, 1.666, 6.024], [6.393, 6.392, 10.489], [7.273, 7.192, 11.652], [9.533, 9.768, 7.574], [6.104, 5.021, 11.361], [4.379, 6.017, 5.811], [0.262, 3.489, 10.911], [1.183, 1.844, 6.65], [0.754, 10.333, 11.373], [7.196, 6.621, 9.075], [5.945, 1.766, 15.132], [5.341, 3.475, 5.552], [5.064, 9.793, 9.225], [7.886, 1.239, 12.105], [3.704, 10.429, 7.327], [3.813, 7.754, 7.78], [2.501, 0.862, 13.116], [9.295, 5.716, 11.02], [9.352, 4.511, 7.217], [2.787, 3.875, 5.914], [10.26, 4.446, 14.864], [4.206, 8.718, 5.433], [8.104, 4.089, 16.664], [10.198, 9.903, 9.032], [4.721, 6.794, 13.19], [6.351, 2.984, 14.104], [4.658, 1.214, 14.251], [7.197, 1.58, 5.274], [2.873, 8.365, 10.223], [3.57, 3.474, 9.011], [6.343, 1.414, 11.666], [8.646, 0.603, 7.267], [0.155, 1.79, 13.022], [1.56, 3.396, 6.861], [2.054, 3.38, 8.406], [4.168, 8.364, 9.283], [10.347, 4.365, 13.269], [8.926, 7.089, 11.783], [0.964, 0.407, 12.851], [2.846, 5.965, 15.01], [7.62, 7.162, 7.572], [9.89, 1.242, 5.031], [4.726, 0.668, 8.357], [3.322, 0.312, 14.421], [4.955, 5.07, 15.319], [8.622, 8.436, 7.569], [9.901, 9.868, 10.608], [4.987, 7.17, 10.159], [4.094, 1.884, 9.319], [1.216, 5.792, 10.097], [9.582, 4.357, 8.813], [0.354, 4.46, 6.582], [9.591, 8.358, 11.078], [4.675, 0.869, 5.097], [4.265, 4.461, 6.266], [8.678, 0.353, 10.976], [3.661, 10.243, 5.702], [3.638, 4.12, 10.485], [8.454, 5.859, 6.988], [8.648, 4.572, 15.199], [5.608, 1.663, 7.434], [8.492, 2.779, 12.086], [6.298, 7.531, 6.685], [6.813, 5.039, 16.907], [6.643, 1.682, 23.966], [10.326, 8.94, 20.261], [5.205, 1.681, 22.441], [4.253, 10.164, 19.855], [10.46, 5.176, 22.437], [6.317, 10.43, 22.154], [9.088, 5.175, 23.905], [3.791, 6.936, 21.961], [10.455, 1.68, 22.438], [10.117, 5.151, 20.246], [5.203, 8.682, 22.446], [3.789, 10.434, 21.958], [7.79, 10.429, 23.539], [9.05, 3.421, 21.953], [4.093, 7.612, 15.016], [7.793, 6.929, 23.539], [7.794, 3.426, 23.537], [6.741, 0.445, 15.787], [8.442, 7.21, 18.668], [3.832, 8.686, 23.919], [1.826, 5.797, 16.931], [0.524, 9.828, 17.757], [9.043, 6.931, 21.954], [2.361, 9.383, 17.315], [9.911, 0.205, 19.184], [1.391, 8.681, 23.966], [8.485, 1.988, 19.3], [2.54, 6.931, 23.543], [10.175, 3.274, 19.283], [6.326, 3.429, 22.145], [3.019, 8.687, 19.124], [9.115, 8.742, 15.613], [4.197, 6.93, 19.642], [1.077, 3.428, 22.146], [6.649, 5.177, 23.966], [6.923, 1.571, 18.074], [5.878, 6.969, 18.516], [6.218, 7.5, 15.239], [2.542, 3.428, 23.54], [8.958, 4.412, 17.997], [1.067, 6.968, 18.299], [1.07, 6.93, 22.153], [5.222, 8.532, 20.401], [1.068, 10.432, 22.152], [10.146, 7.094, 19.599], [2.538, 10.432, 23.542], [9.084, 8.681, 23.909], [0.138, 1.785, 17.789], [1.813, 2.488, 16.933], [3.833, 1.681, 23.915], [3.798, 3.427, 21.957], [4.866, 4.216, 17.24], [6.318, 6.932, 22.155], [1.397, 5.178, 23.966], [10.454, 8.681, 22.439], [5.209, 5.178, 22.442], [9.063, 7.01, 13.398], [8.031, 2.478, 16.531], [1.143, 4.155, 17.968], [9.04, 10.431, 21.952], [4.387, 8.704, 16.742], [0.315, 1.657, 20.31], [6.644, 8.68, 23.969], [4.535, 1.699, 20.08], [3.604, 9.279, 14.124], [1.391, 1.684, 23.967], [1.348, 7.354, 12.951], [0.194, 7.825, 14.524], [0.274, 5.87, 15.468], [3.837, 5.18, 23.911], [9.083, 1.676, 23.912], [0.451, 3.147, 15.515], [5.38, 2.343, 16.558], [3.437, 3.042, 18.347], [6.747, 8.63, 17.193], [3.661, 1.929, 19.059], [2.956, 0.792, 18.567], [3.618, 5.822, 17.919], [5.796, 10.408, 18.537], [6.236, 3.435, 18.699], [8.177, 0.601, 13.558], [3.599, 4.732, 14.83], [9.163, 0.41, 15.527], [0.43, 9.903, 14.023], [7.239, 5.358, 19.452], [5.169, 5.331, 20.33], [2.554, 0.608, 15.869], [1.842, 8.003, 15.935], [6.611, 5.827, 13.824], [3.067, 3.875, 15.974], [4.844, 2.915, 12.144], [3.634, 4.16, 13.513], [2.751, 6.537, 11.535], [8.332, 10.397, 17.828]]}, "structure_after_r2SCAN": {"cell_angstrom": [10.5, 10.5, 29.0], "elements": "Si O O Si Si Si Si O O Si Si O Si O O O O O O Si O O Si O O O O Si O Si O Si O O O O O O Si O O O Si O Si O Si Si O Si O Si Si O O Si O O O O O O O Si O Si O O O O O O O O O Hf Hf Hf O O O Hf O Hf O Hf O Hf Hf Hf O O O Hf O O Hf Hf O O Hf Hf O O O Hf O O Hf O O Hf O O O O O Hf Hf O O Hf O O Hf O O Hf Hf O O O O O O O O O O O Hf O O O O O O Th B O O O O O B Th O Th O O O Th O Th O Th O", "tags": "00011000001101010111011001100101111101110100111110001101111001001010101012121222221222212211211211212121112211121121212211221222211121121121112211111111111111111111111", "positions_angstrom": [[0.76, 0.581, 5.724], [4.452, 4.374, 7.89], [8.65, 3.185, 6.613], [10.178, 3.376, 12.165], [10.481, 5.047, 9.994], [4.683, 7.5, 6.424], [5.706, 1.906, 5.817], [0.191, 9.733, 6.431], [2.17, 0.05, 5.072], [8.631, 1.666, 6.024], [6.394, 6.478, 10.446], [7.304, 7.349, 11.517], [9.533, 9.768, 7.574], [6.141, 5.139, 11.344], [4.379, 6.017, 5.811], [0.424, 3.68, 10.796], [1.183, 1.844, 6.65], [0.816, 10.632, 11.234], [7.202, 6.618, 9.045], [5.987, 2.118, 15.003], [5.341, 3.475, 5.552], [5.095, 9.808, 9.208], [7.981, 1.57, 11.932], [3.704, 10.429, 7.327], [3.813, 7.754, 7.78], [2.57, 1.236, 12.936], [9.417, 5.966, 10.876], [9.352, 4.511, 7.217], [2.787, 3.875, 5.914], [10.418, 4.732, 14.654], [4.206, 8.718, 5.433], [8.176, 4.45, 16.36], [10.25, 9.941, 8.987], [4.722, 7.088, 12.952], [6.383, 3.298, 13.939], [4.676, 1.572, 14.152], [7.197, 1.58, 5.274], [2.889, 8.45, 10.209], [3.566, 3.482, 8.986], [6.436, 1.709, 11.504], [8.646, 0.603, 7.267], [0.203, 2.069, 12.955], [1.56, 3.396, 6.861], [2.054, 3.38, 8.406], [4.163, 8.404, 9.262], [10.581, 4.672, 13.061], [8.957, 7.292, 11.67], [1.045, 0.715, 12.701], [2.844, 6.309, 14.716], [7.62, 7.162, 7.572], [9.89, 1.242, 5.031], [4.726, 0.668, 8.357], [3.348, 0.651, 14.262], [4.922, 5.382, 14.986], [8.622, 8.436, 7.569], [9.942, 10.116, 10.545], [4.987, 7.206, 10.091], [4.08, 1.897, 9.3], [1.293, 5.943, 9.874], [9.582, 4.357, 8.813], [0.354, 4.46, 6.582], [9.554, 8.67, 11.139], [4.675, 0.869, 5.097], [4.265, 4.461, 6.266], [8.766, 0.685, 10.793], [3.661, 10.243, 5.702], [3.644, 4.197, 10.42], [8.454, 5.859, 6.988], [8.796, 4.72, 14.866], [5.608, 1.663, 7.434], [8.606, 3.112, 11.93], [6.298, 7.531, 6.685], [6.921, 5.46, 16.265], [6.871, 2.268, 23.574], [10.544, 9.498, 19.914], [5.433, 2.267, 22.048], [4.372, 10.702, 19.478], [10.688, 5.763, 22.044], [6.545, 11.016, 21.761], [9.316, 5.762, 23.512], [4.019, 7.523, 21.569], [10.683, 2.267, 22.045], [10.278, 5.749, 19.872], [5.431, 9.269, 22.054], [4.017, 11.02, 21.566], [8.018, 11.016, 23.146], [9.278, 4.007, 21.561], [4.128, 7.97, 14.714], [8.021, 7.515, 23.146], [8.022, 4.012, 23.144], [6.807, 0.788, 15.507], [8.642, 7.739, 18.332], [4.06, 9.272, 23.526], [1.925, 6.186, 16.63], [0.535, 10.348, 17.393], [9.271, 7.517, 21.562], [2.308, 9.598, 17.033], [9.986, 0.756, 18.91], [1.619, 9.268, 23.573], [8.55, 2.508, 19.144], [2.768, 7.517, 23.151], [10.243, 3.817, 19.025], [6.554, 4.016, 21.753], [3.101, 9.235, 18.886], [9.073, 9.184, 15.406], [4.364, 7.488, 19.224], [1.305, 4.015, 21.753], [6.877, 5.763, 23.574], [6.963, 2.082, 17.986], [6.061, 7.418, 18.117], [6.209, 7.897, 14.967], [2.77, 4.015, 23.147], [9.022, 4.892, 17.665], [1.32, 7.575, 17.949], [1.298, 7.517, 21.76], [5.395, 9.085, 19.997], [1.296, 11.018, 21.76], [10.348, 7.679, 19.231], [2.766, 11.018, 23.15], [9.312, 9.267, 23.516], [0.158, 2.287, 17.542], [1.963, 2.877, 16.836], [4.061, 2.268, 23.522], [4.027, 4.014, 21.565], [4.992, 4.724, 16.937], [6.546, 7.518, 21.763], [1.625, 5.764, 23.573], [10.682, 9.268, 22.046], [5.437, 5.764, 22.049], [9.032, 7.181, 13.293], [8.041, 2.839, 16.363], [1.253, 4.604, 17.757], [9.268, 11.018, 21.559], [4.333, 9.087, 16.465], [0.476, 2.218, 19.974], [6.872, 9.266, 23.576], [4.962, 2.24, 19.645], [3.641, 9.646, 13.852], [1.619, 2.27, 23.575], [1.255, 7.606, 12.761], [0.167, 8.147, 14.299], [0.293, 6.186, 15.293], [4.065, 5.766, 23.518], [9.311, 2.262, 23.519], [0.612, 3.454, 15.327], [5.425, 2.739, 16.414], [3.627, 3.708, 18.197], [6.856, 9.154, 16.776], [3.889, 2.564, 18.824], [3.046, 1.506, 18.408], [3.752, 6.346, 17.537], [5.856, 10.854, 18.133], [6.459, 4.12, 18.321], [8.305, 0.945, 13.377], [3.559, 5.057, 14.553], [9.328, 0.868, 15.346], [0.532, 10.208, 13.871], [7.424, 5.973, 19.181], [5.321, 5.916, 19.972], [2.573, 0.92, 15.693], [1.833, 8.309, 15.594], [6.697, 6.082, 13.733], [3.097, 4.259, 15.774], [4.843, 3.093, 12.065], [3.499, 4.476, 13.26], [2.759, 6.597, 11.507], [8.394, 10.932, 17.623]]}, "run_times": ["melt and quench of 2 cells with the learned potential PET-MAD, 64 runs (167 atoms): 2,367 to 5,486 s each on 4 vCPUs (AMD EPYC, Intel Xeon).", "r²SCAN relaxation, 128 runs (167 atoms): 151 to 1,305 s each on 16 vCPUs (AMD EPYC, Intel Xeon).", "HSE06 single point, 4 runs (167 atoms): 779 to 1,494 s each on 16 vCPUs (AMD EPYC, Intel Xeon)."]}